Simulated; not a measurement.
{"formula": "KEuP4O12", "space_group": "P2_1", "property": "orbital make-up of the electronic states", "method": {"name": "r²SCAN, with Löwdin's projections of the states", "program": "our DFT code", "known_error": "In our tests on 61 crystals, our DFT code and VASP agreed within 0.05 eV on a centre and 1 point on a share nine times in ten, but another choice of orbitals often changes a share by 10 to 60% of itself, and typically moves a centre by 0.1 eV, or by 0.3 for an early metal's d and 0.7 for a metal's p."}, "notes": ["Our DFT code projects the states on free atoms' orbitals, made orthogonal by Löwdin's method, and our own script averages over energy, so counts and shares are approximate.", "A shell's centre is the mean energy of the middle 80% of its filled states, over all its element's atoms, and its marks are the means around their 10% and 90% points. Its count includes its share of the bonds, so a formally empty shell has one too.", "Energies are from the valence-band top, and states are counted down to −12 eV, or −17 for K 3p. A shell may have gaps between its marks, so its centre is a mean and needn't be a level. Weight in a distant band can pull a mark far out, and the centre too.", "The shares of the highest filled and the lowest empty state are means over any states that are degenerate with them. Those within 0.3 eV can differ, since a flatter band nearby can outweigh that state.", "The rest of the states lies in shells that aren't named, such as most elements' outer s, or in no orbital, as between the atoms. Most metals' empty p shells aren't projected on, so their neighbours' counts and shares take in part of that weight.", "The d shell of Eu is wide enough to take in part of the neighbours' states, so its weight in the filled states can be too high.", "These states are calculated without spin–orbit coupling, which would split Eu 4f.", "The remaining notes are on the crystal's structure and ground state.", "r²SCAN puts Eu's filled 4f levels too high, which narrows the gap of a compound of divalent Eu or closes it, and its volume can be 5% too small. It also binds trivalent Eu too weakly, by about 0.6 eV for each Eu atom beyond its usual error, in our test against measurement.", "Beside the open 4f shell of trivalent Ce, Eu or Yb, the gap in r²SCAN usually opens at the 4f levels, and was 4 to 8 times too narrow in our tests on five oxides.", "r²SCAN can choose the wrong magnetic order, or give one to a crystal that really has none."], "caution": "Some of these results are doubtful; see the notes after them.", "structure": {"cell": {"a": 7.264, "b": 8.415, "c": 7.948, "beta": 91.8}, "sites": [["K", "2a", 0.231, 0.0087, 0.2799], ["Eu", "2a", 0.2645, 0.6928, 0.7556], ["P", "2a", 0.0646, 0.0701, 0.9031], ["P", "2a", 0.1185, 0.441, 0.3988], ["P", "2a", 0.3999, 0.2737, 0.8991], ["P", "2a", 0.5003, 0.0437, 0.6202], ["O", "2a", 0.0313, 0.2867, 0.3525], ["O", "2a", 0.0401, 0.5787, 0.2768], ["O", "2a", 0.0699, 0.6, 0.9626], ["O", "2a", 0.1104, 0.4985, 0.5753], ["O", "2a", 0.1821, 0.9268, 0.9274], ["O", "2a", 0.1876, 0.226, 0.8813], ["O", "2a", 0.3312, 0.9433, 0.613], ["O", "2a", 0.3275, 0.4302, 0.3441], ["O", "2a", 0.4168, 0.434, 0.8232], ["O", "2a", 0.4678, 0.2453, 0.0755], ["O", "2a", 0.468, 0.6457, 0.5297], ["O", "2a", 0.491, 0.6479, 0.2127]], "relaxed_in": "r²SCAN", "starting_structure": "a calculated one from the Materials Project"}, "values": {"filled_shells": {"K 3p": {"electrons_per_atom": 6.0, "centre_eV": -10.76, "lower_mark_eV": -10.8, "upper_mark_eV": -10.7}, "Eu 5d": {"electrons_per_atom": 1.1, "centre_eV": -3.66, "lower_mark_eV": -6.0, "upper_mark_eV": -1.2}, "Eu 4f": {"electrons_per_atom": 6.1, "centre_eV": -0.8, "lower_mark_eV": -1.6, "upper_mark_eV": -0.2}, "P 3p": {"electrons_per_atom": 1.1, "centre_eV": -5.7, "lower_mark_eV": -10.2, "upper_mark_eV": -1.9}, "O 2p": {"electrons_per_atom": 5.0, "centre_eV": -2.86, "lower_mark_eV": -7.1, "upper_mark_eV": -0.6}}, "shares_within_0.3_eV_of_the_valence_band_top_percent": {"O 2p": 64, "Eu 4f": 33, "P 3p": 1, "the rest": 2}, "shares_within_0.3_eV_of_the_conduction_band_bottom_percent": {"Eu 4f": 89, "O 2p": 9, "the rest": 1}, "shares_of_the_highest_filled_state_percent": {"O 2p": 91, "Eu 4f": 7, "P 3p": 1, "the rest": 1}, "shares_of_the_lowest_empty_state_percent": {"Eu 4f": 92, "O 2p": 6, "the rest": 1}, "other_spins_edge_below_the_valence_band_top_eV": 0.04, "other_spins_edge_above_the_conduction_band_bottom_eV": 3.84, "top_and_bottom_have_opposite_spins": false}, "ground_state": {"method": "r²SCAN", "program": "our DFT code", "energy_above_hull_meV_per_atom": 0, "magnetic_order": "ferromagnetic", "kind_of_order_is_decided_in_this_method": false}, "notes_on_the_results": {"notes": ["What a shell has below the lowest energy that is counted, as in the 2s bands of N, O and F, is left out, so its count can be short. That limit may run through a band here, so the marks and centres of P 3p may depend on it.", "The highest energy at which K 3p holds most of the states is −10.59 eV, with no empty range between that and the next filled states.", "The remaining notes are on the crystal's structure and ground state.", "Its Eu has a moment of about 6 μB, which marks it as trivalent, or nearly so. The real trivalent ion has no moment in its ground state, since its orbital moment, which is left out here, cancels its spin. r²SCAN also puts its one empty majority-spin 4f level at or just above the Fermi level, which closes any real gap or makes it far too narrow.", "The magnetic order is undecided, since the lowest states are too close to rank with confidence."]}, "run_times": {"this_property": ["Our DFT code, r²SCAN single point with density of states (36 atoms, 4×4×4 k-mesh, 392-point k-mesh for the density of states, spin-polarised): 9.1 min on 16 vCPUs (AMD EPYC)."]}}